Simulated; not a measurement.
{"formula": "Ca2AsPO7", "space_group": "Cm", "property": "Pockels effect", "method": {"name": "r²SCAN perturbation theory for χ⁽²⁾, the Raman tensors, the Born charges and the vibrations at Γ, in a clamped cell at 0 K and at low optical frequency", "program": "The DFT code, with our own scripts for combining those by Veithen, Gonze and Ghosez's formula", "known_error": "In our tests on ten bulk crystals with gaps over 1.5 eV in r²SCAN, a main entry was typically 16% from the measured one and 0.6 to 1.3 times it, but three or four times off against films of AlN and GaN, and other entries were rougher."}, "notes": ["r is in Voigt's notation, with x along a, y along b and z normal to both. Symmetry gives the entries that aren't listed, and all change sign in the inverted crystal.", "Each largest value is over all polarisations of the light and directions of the field. The field's sense, which isn't given, is the one that makes r positive, and its parts' signs follow that.", "A field E changes the refractive index n by −n³rE/2.", "The electrons' and the ions' parts are given for the six largest entries only.", "The remaining notes are on the crystal's structure and ground state.", "The gap in r²SCAN is typically 20 to 30% too narrow, by our tests."], "values": {"largest_r_pm_per_V": 1.24, "largest_n3r_pm_per_V": 5.66, "largest_n3r_over_the_permittivity_along_the_field_pm_per_V": 0.69, "of_the_largest_r": {"light_polarised": "at θ = 63° from z and φ = 123° from x", "field": "at θ = 67° from z and φ = 132° from x", "electrons_part_pm_per_V": 0.01, "ions_part_pm_per_V": 1.23, "clamped_permittivity_along_the_field": 8.25, "vibrations_that_give_most": [{"frequency_cm-1": 74, "part_pm_per_V": 0.45, "kinetic_energy": "90% on O"}, {"frequency_cm-1": 840, "part_pm_per_V": -0.36, "kinetic_energy": "93% on O"}]}, "of_the_largest_n3r_over_the_permittivity": {"light_polarised": "at θ = 66° from z and φ = 126° from x", "field": "at θ = 71° from z and φ = 122° from x", "refractive_index": 1.66, "r_pm_per_V": 1.22, "electrons_part_pm_per_V": 0.01, "ions_part_pm_per_V": 1.21, "clamped_permittivity_along_the_field": 8.06, "vibrations_that_give_most": [{"frequency_cm-1": 74, "part_pm_per_V": 0.57, "kinetic_energy": "90% on O"}]}, "r_pm_per_V": {"r31": 0.92, "r62": 0.82, "r21": 0.73, "r23": -0.67, "r53": 0.41, "r11": 0.38, "r42": -0.37, "r13": 0.28, "r51": -0.16, "r33": 0.05}, "electrons_parts_pm_per_V": {"r31": 0.02, "r62": 0.06, "r21": 0.06, "r23": -0.01, "r53": 0.02, "r11": -0.62}, "ions_parts_pm_per_V": {"r31": 0.9, "r62": 0.77, "r21": 0.68, "r23": -0.67, "r53": 0.39, "r11": 1.0}, "refractive_indices_for_light_polarised": {"along c": 1.648, "along b": 1.656, "at θ = 79° from z and φ = 0° from x": 1.685}}, "structure": {"cell": {"a": 6.946, "b": 9.217, "c": 4.781, "beta": 100.84}, "sites": [["Ca", "4b", 0, 0.1928, 0], ["As", "2a", 0.2847, 0, 0.5874], ["P", "2a", 0.7253, 0, 0.4142], ["O", "2a", 0.148, 0, 0.2635], ["O", "2a", 0.5294, 0, 0.5433], ["O", "2a", 0.8857, 0, 0.6808], ["O", "4b", 0.2276, 0.363, 0.2344], ["O", "4b", 0.2668, 0.1523, 0.7683]], "relaxed_in": "r²SCAN", "starting_structure": "a calculated one from the Open Quantum Materials Database"}, "ground_state": {"method": "r²SCAN", "program": "dft", "energy_above_hull_meV_per_atom": 25, "magnetic_order": "none"}, "notes_on_the_results": {"notes": ["The electrons' response keeps r²SCAN's own gap, which is about 5.0 eV on its k-mesh, though a mesh can miss the band edges. The cell is clamped, as above its acoustic resonances, so the part that a piezoelectric strain adds is left out.", "The product n³r is largest for about the same light and field as r.", "An assumed error of 0.06 eV/Å² in the force constants could change the r in the largest n³r over the permittivity by about 0.13 pm/V."]}, "run_times": {"this_property": ["r²SCAN DFPT Raman tensors and χ⁽²⁾ with their ground state (11 atoms, 36 k-points, 80-point k-mesh for the density and further k-points of its own for the field's response): 53 s on 16 vCPUs (Intel Xeon).", "r²SCAN DFPT Γ-point phonons, permittivity and Born charges with their ground state (11 atoms, 75 k-points, further k-points of its own for the field's response): 23 s on 16 vCPUs (AMD EPYC).", "Together these used 20 vCPU-minutes."]}}